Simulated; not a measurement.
{"formula": "BaRu2BP", "space_group": "I4mm", "property": "relaxed structure and formation energy", "method": {"name": "r²SCAN", "program": "dft", "known_error": "On compounds other than oxides and halides in our tests, it missed measured formation enthalpies by 0.06 eV per atom and volumes by 1.6% on average. Its competing phases and elements may have used any of our builds. Put on one zero, their energies agreed within 0.13 meV per atom in nine of ten, but about one magnetic run in fifty ended in another state."}, "notes": ["A learned potential took the relaxation's first steps, and DFT finished it. No distortion of lower symmetry was looked for, except any that an order of spins or orbitals brings, so the crystal may be unstable against one.", "The hull is built from a list of measured and predicted phases of these elements, in the same method. Most of those were relaxed by a learned potential and then loosely by DFT, which in a few left the potential's cell as it was.", "In our tests the cohesive energies of 22 transition metals missed by 0.4 eV per atom on average, and a compound carries its elements' errors in proportion.", "The states at the Fermi level are averaged over about 0.1 eV.", "Our list of phases has no other structure of this formula, so none was compared."], "structure": {"cell": {"a": 4.039, "c": 11.544}, "sites": [["Ba", "2a", 0, 0, 0], ["Ru", "4b", 0, 0.5, 0.2416], ["B", "2a", 0, 0, 0.6856], ["P", "2a", 0, 0, 0.3343]], "relaxed_in": "r²SCAN", "before_relaxation": {"source": "a calculated one from the Open Quantum Materials Database", "space_group": "I4mm", "cell": {"a": 4.064, "c": 11.578}, "sites": [["Ba", "2a", 0, 0, 0], ["Ru", "4b", 0, 0.5, 0.2412], ["B", "2a", 0, 0, 0.6843], ["P", "2a", 0, 0, 0.335]]}}, "values": {"formation_energy_eV_per_atom": -0.733, "energy_above_hull_meV_per_atom": 0, "cohesive_energy_eV_per_atom": 5.57, "band_gap_eV": 0.0, "states_at_fermi_level_per_eV_per_atom": 0.2, "unenhanced_sommerfeld_coefficient_mJ_per_K2_per_mol_of_atoms": 0.47, "density_g_per_cm3": 6.72, "volume_Å3_per_atom": 18.83, "magnetic_order": "none", "dimensions_of_bonding": 3, "is_polar": true, "nearest_neighbours_Å": {"Ru–B": 2.12, "Ru–P": 2.28, "Ba–P": 3.44}, "neighbours": {"Ba": "4 P at 3.44 Å and 4 Ru at 3.44 Å [1 more P at 3.86 Å]", "Ru": "2 B at 2.12 Å, 2 P at 2.28 Å and 4 Ru at 2.86 Å", "B": "4 Ru at 2.12 Å", "P": "4 Ru at 2.28 Å and 4 Ba at 3.44 Å"}, "shortest_distances_of_other_pairs_Å": {"Ba–B": 3.57}, "lowest_mixture_of_other_formulas": [{"formula": "BaRuP", "space_group": "P4/nmm", "share_of_atoms": 0.6, "formation_energy_eV_per_atom": -0.985, "structure_is_from": "OQMD"}, {"formula": "RuB", "space_group": "P-6m2", "share_of_atoms": 0.4, "formation_energy_eV_per_atom": -0.356, "structure_is_by_analogy": true}], "energy_above_that_mixture_meV_per_atom": 0}, "notes_on_the_results": {"notes": ["Through its 4 P, Ba shares edges with 4 Ba, and corners with 4 Ba (Ba–P–Ba 112°). That count leaves out Ru and B.", "The formation energy is relative to bcc Ba, hcp Ru, α-rhombohedral B and black P (measured enthalpies usually start from red P or else from white P, which lies higher).", "No lower state came from starting with parallel spins.", "Its electrons could fill whole bands, but these overlap the next by at least 1.14 eV."]}, "run_times": {"relaxation_and_ground_state": ["The learned potential PET-MAD, first guess at the structure, which DFT may not use (5 atoms): 14 s on 4 vCPUs (AMD EPYC).", "r²SCAN single point, 5 runs (5 atoms): from 6 s (400 k-points, light settings) to 12 s (400 k-points, spin-polarised, light settings) on 4 vCPUs, summing to 47 s.", "r²SCAN relaxation (5 atoms, 400 k-points, 5 steps): 14 s on 4 vCPUs (Intel Xeon).", "r²SCAN single point with band energies (5 atoms, 512 k-points, bands at 187 k-points): 27 s on 4 vCPUs (Intel Xeon).", "Together these used 6.8 vCPU-minutes."]}}